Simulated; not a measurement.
{"formula": "ZnSeO4", "space_group": "I-4", "property": "relaxed structure and formation energy", "method": {"name": "r²SCAN", "program": "dft", "known_error": "On oxides and halides in our tests, it missed measured formation enthalpies by 0.07 eV per atom and volumes by 1% on average. Its competing phases and elements may have used any of our builds. Put on one zero, their energies agreed within 0.13 meV per atom in nine of ten, but about one magnetic run in fifty ended in another state."}, "notes": ["A learned potential took the relaxation's first steps, and DFT finished it. No distortion of lower symmetry was looked for, except any that an order of spins or orbitals brings, so the crystal may be unstable against one.", "The hull is built from a list of measured and predicted phases of these elements, in the same method. Most of those were relaxed by a learned potential and then loosely by DFT, which in a few left the potential's cell as it was.", "The formation energy is relative to hcp Zn, trigonal Se and O₂ molecules.", "The gap in r²SCAN is typically 20 to 30% too narrow, by our tests."], "structure": {"cell": {"a": 5.177, "c": 7.487}, "sites": [["Zn", "2a", 0, 0, 0], ["Se", "2c", 0, 0.5, 0.25], ["O", "8g", 0.1564, 0.2862, 0.1283]], "relaxed_in": "r²SCAN", "before_relaxation": {"source": "a calculated one from the Alexandria database", "space_group": "I-4", "cell": {"a": 5.296, "c": 7.623}, "sites": [["Zn", "2a", 0, 0, 0], ["Se", "2c", 0, 0.5, 0.25], ["O", "8g", 0.1532, 0.2847, 0.1288]]}}, "values": {"formation_energy_eV_per_atom": -1.008, "energy_above_hull_meV_per_atom": 27, "cohesive_energy_eV_per_atom": 3.57, "band_gap_eV": 3.91, "gap_is_direct": false, "least_direct_gap_eV": 4.4, "density_g_per_cm3": 3.45, "volume_Å3_per_atom": 16.72, "magnetic_order": "none", "dimensions_of_bonding": 3, "is_polar": false, "nearest_neighbours_Å": {"Se–O": 1.65, "Zn–O": 1.94}, "neighbours": {"Zn": "4 O at 1.94 Å [ZnO₄ tetrahedron, angles 104 to 121°]", "Se": "4 O at 1.65 Å [SeO₄ tetrahedron]", "O": "1 Se at 1.65 Å and 1 Zn at 1.94 Å (Se–O–Zn 126°)"}, "lowest_mixture_of_other_formulas": [{"formula": "ZnSeO3", "space_group": "Pbca", "share_of_atoms": 0.833, "formation_energy_eV_per_atom": -1.193, "structure_is_from": "the Materials Project"}, {"formula": "O2", "space_group": "C2/m", "share_of_atoms": 0.167, "formation_energy_eV_per_atom": -0.028, "structure_is_from": "the Materials Project"}], "energy_above_that_mixture_meV_per_atom": -9}, "measured": ["Measured on ZnSeO4 (phase not stated): formation enthalpy -664.73 kJ/mol (298.15 K, solution calorimetry).", "Measured on ZnSeO4 (phase not stated): formation enthalpy -674 kJ/mol.", "Measured on ZnSeO4 (phase not stated): formation enthalpy -1.1482 eV/atom (298.15 K, solution calorimetry)."], "notes_on_the_results": {"notes": ["Through its 4 O, Zn shares corners with 4 Se. Through its 4 O, Se shares corners with 4 Zn.", "The crystal lies 27 meV per atom above another structure of this formula, one from the Materials Project in space group Pnma. That structure has a formation energy of −1.035 eV per atom and 12.5 Å³ per atom, and is listed with 24 atoms in its primitive cell. On its own mesh of k-points, that structure's gap is 3.1 eV in r²SCAN.", "The relaxed crystal is itself among the listed phases, one from Alexandria.", "No moments survive from a start with parallel spins.", "The band gap is indirect, from the zone-boundary point k = (0.5, 0, 0.5) to Γ. The least direct gap lies at Γ. Here k is in the reciprocal axes of the conventional cell."]}, "run_times": {"relaxation_and_ground_state": ["The learned potential PET-MAD, first guess at the structure, which DFT may not use (6 atoms): 13 s on 4 vCPUs (AMD EPYC).", "r²SCAN single point, 2 runs (6 atoms): 10 s (5×5×5 k-mesh, spin-polarised) and 10 s (7×7×7 k-mesh) on 4 vCPUs (AMD EPYC).", "r²SCAN relaxation (6 atoms, 5×5×5 k-mesh, 7 steps): 15 s on 4 vCPUs (AMD EPYC).", "r²SCAN single point with band energies, 2 runs (6 atoms, 5×5×5 k-mesh): 7 s (bands at 10 k-points) and 10 s (bands at 79 k-points) on 4 vCPUs (AMD EPYC).", "Together these used 4.3 vCPU-minutes."]}}